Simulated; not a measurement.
{"formula": "PdSe2", "space_group": "Pbca", "property": "relaxed structure and ground state", "method": {"name": "r²SCAN-L", "program": "VASP 6.6.1", "in_general": "The crystal is relaxed with density functional theory in VASP, a plane-wave PAW code, using r²SCAN-L, a meta-GGA functional that takes the density's Laplacian in place of the orbitals' kinetic energy, with spin. DFT starts from a learned potential's guess (PET-MAD or PET-OMat) where that lies near the starting structure, and from the starting structure too where the guess goes far. A few collinear magnetic orders are tried wherever a moment survives, and the relaxation keeps the starting symmetry unless such an order lowers it. All this is at 0 K, for perfectly ordered crystals, without zero-point energy, spin–orbit coupling, a Hubbard U or long-range dispersion forces. VASP gives the energies, forces and stresses, and our own optimiser moves the atoms and the cell, with the stress corrected for the finite cutoff. With moments it converges badly in VASP at these settings. In our tests on 16 small magnets a tenth of its runs failed, and only four crystals had a result after four or more hours on 16 CPUs. Four elements that it doesn't take here converged in it to energies that seem too low by over 0.1 eV per atom, and a compound could do the same.", "caveats": ["In our tests this functional took one or more elements, which it isn't run on, to energies that seem too low by over 0.1 eV per atom. A compound could do the same."]}, "structure": {"cell": {"a": 5.782, "b": 5.932, "c": 8.168}, "sites": [["Pd", "4a", 0, 0, 0], ["Se", "8c", 0.1101, 0.1182, 0.4092]], "relaxed_in": "r²SCAN-L", "starting_structure": "a measured one from the Crystallography Open Database", "before_relaxation": {"space_group": "Pbca", "cell": {"a": 5.72, "b": 5.8, "c": 7.67}, "sites": [["Pd", "4a", 0, 0, 0], ["Se", "8c", 0.11, 0.12, 0.41]]}}, "values": {"volume_Å3_per_atom": 23.35, "density_g_per_cm3": 6.27, "formation_energy_eV_per_atom": -0.299, "band_gap_eV": 0.28, "least_direct_gap_eV": 0.82, "magnetic_order": "none"}, "measured": ["Measured at an unlisted temperature: a = 5.720 Å, b = 5.800 Å and c = 7.670 Å (Naturwissenschaften 44, 229, 1957; COD 1539273). The relaxed volume is 10.1% larger. In the measured cell, the relaxed fractional coordinates put every atom within 0.02 Å of its measured place."], "notes_on_the_results": {"notes": ["Relaxed PdSe₂: space group Pbca, 12 atoms in the primitive cell, 23.35 Å³ per atom, 6.27 g/cm³", "Neighbours: Pd has 6 Se (4 at 2.47 and 2 at 3.47 Å) [PdSe₄ square, angles 86 to 94°; 2 more Se at 3.67 Å]. Se has 1 Se at 2.41 Å and 3 Pd (2 at 2.47 and 1 at 3.47 Å).", "The strongest bonds, judged by their lengths, form layers, and the shortest contact between those is Pd–Se at 3.47 Å.", "Formation energy: −0.299 eV per atom, from fcc Pd (space group Fm-3m, ferromagnetic in r²SCAN-L, unlike the real metal) and trigonal Se (space group P3_121).", "Magnetism: no moments survive from a start with parallel spins.", "Band gap (r²SCAN-L): 0.28 eV, indirect, from Γ to a point near k = (0.34, 0.44, 0). The least direct gap is 0.82 eV, at a point near k = (0.29, 0, 0). Here k is in the reciprocal axes of the conventional cell."]}, "run_times": {"this_calculation": ["VASP, r²SCAN-L single point (12 atoms, 24 k-points, spin-polarised, light settings): 4.4 min on 4 vCPUs (AMD EPYC).", "VASP, r²SCAN-L single point (12 atoms, 96 k-points): 3.9 min on 16 vCPUs (AMD EPYC).", "The learned potential PET-OMat, finite-difference Hessian to precondition DFT's relaxation, 2 runs (12 atoms): 10 to 11 s each on 4 vCPUs (AMD EPYC).", "VASP, r²SCAN-L relaxation, 2 runs (12 atoms): 6.0 min (36 k-points, 4 steps) and 6.3 min (72 k-points, 3 steps) on 16 vCPUs (AMD EPYC).", "VASP, r²SCAN-L single point with band energies (12 atoms, 72 k-points, bands at 159 k-points): 10 min on 16 vCPUs (AMD EPYC).", "Together these used 7.4 vCPU-hours."]}}